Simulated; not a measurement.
{"formula": "HfTa5W6", "space_group": "Immm", "property": "Bader charges", "method": {"name": "r²SCAN, with Bader's analysis of the density", "program": "our DFT code", "known_error": "In our tests on over 100 crystals, our DFT code's and VASP's mean charges of an element differed by 0.01 e in the median, and by about 0.3 e at most, in perchlorates, where our DFT code's match a calculation with all the electrons."}, "notes": ["Sites are numbered by element in the order of the structure's list, and are given only where an element's atoms differ by 0.05 e or more.", "A Bader charge is not an oxidation state: in a salt it's usually smaller, and in an alloy it also counts how the atoms share the space.", "Our own script averages the atoms' charges, and gives any maximum of the density on a bond between two like atoms of a non-metal or metalloid to those atoms.", "Electrons between the atoms, as in an electride, count as an atom's unless the density has a maximum there.", "The values leave out spin–orbit coupling."], "values": {"mean_charges_e": {"Hf": 1.22, "Ta": 0.67, "W": -0.76}, "charges_of_unlike_sites_e": {"W1": -0.81, "W2": -0.74}, "mean_basin_volumes_Å3": {"Hf": 13.2, "Ta": 14.9, "W": 19.4}}, "structure": {"cell": {"a": 4.574, "b": 6.49, "c": 13.757}, "sites": [["Hf", "2a", 0, 0, 0], ["Ta", "2d", 0.5, 0, 0.5], ["Ta", "4i", 0, 0, 0.3328], ["Ta", "4j", 0.5, 0, 0.1659], ["W", "4h", 0, 0.2441, 0.5], ["W", "8l", 0, 0.2526, 0.1687]], "relaxed_in": "r²SCAN", "starting_structure": "a calculated one from the Alexandria database"}, "ground_state": {"method": "r²SCAN", "program": "our DFT code", "energy_above_hull_meV_per_atom": 78, "magnetic_order": "none"}, "run_times": {"this_property": ["Our DFT code, r²SCAN single point with Bader charges (12 atoms, 480 k-points): 26 s on 16 vCPUs (AMD EPYC)."]}}